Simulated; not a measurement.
{"formula": "AgFe3(SO4)2(OH)6", "space_group": "R-3m", "property": "phonon spectrum", "method": {"name": "harmonic phonons by finite displacements in r²SCAN+U", "program": "The DFT code for the forces and phonopy 4.13 for the interpolation, with our own scripts for the force constants and sums", "known_error": "In our tests of r²SCAN on magnetic insulators, mostly with a U, the highest optical frequency at Γ, without any longitudinal shift, was typically 1% from the measured one and at worst 35% (17 crystals), and the entropy, which lacks the spins' part, up to 22% too low (4)."}, "notes": ["The force constants are from frozen waves at 6 distinct wavevectors, on a superlattice that is at least 13 Å across.", "Its magnetic state has less symmetry than its space group, as has any distortion that comes with it, which can split modes, and where it makes two kinds of one named point, the softer is listed.", "The LO–TO splitting is from Born charges and ε∞ found by perturbation theory with PBEsol+U, on the crystal as relaxed in PBEsol+U, with a U of 3.5 eV on Fe, so the longitudinal modes and the highest frequency are less sure than the rest.", "The optical frequencies at Γ are without the shift of the longitudinal modes.", "The sums over the modes are given whether or not the crystal survives to each temperature, and leave out anharmonicity, thermal expansion and the spins' part.", "An instability between the calculated wavevectors could be missed, as could a weak one to a uniform strain.", "The Debye temperature is that of a Debye spectrum with the same mean frequency, and can lie far from the usual one, which rests on the sound waves.", "The dispersion's lines are in the reciprocal axes of the conventional cell, and run from Γ up to the wave that doubles the primitive cell. A point with * is interpolated, which is least sure for the lowest branches, and can make a real mode imaginary. At ζ = 0 the longitudinal modes have their shift for that direction. The moments make some equivalent directions unlike. Each line is only one of those, and its indices don't say which.", "Wavevectors q are in the reciprocal axes of the conventional cell.", "The remaining notes are on the crystal's structure and ground state.", "In our tests on oxides, the gap in r²SCAN with a U missed measured ones by 0.5 eV on average, and was about as often too wide as too narrow.", "r²SCAN+U can choose the wrong magnetic order, or give one to a crystal that really has none."], "caution": "The crystal's structure or ground state is in some doubt; see the notes after the results.", "structure": {"cell": {"a": 7.374, "c": 16.433}, "sites": [["Ag", "3a", 0, 0, 0], ["Fe", "9d", 0.5, 0, 0.5], ["H", "18h", 0.1377, 0.8623, 0.5571], ["S", "6c", 0, 0, 0.3132], ["O", "6c", 0, 0, 0.4025], ["O", "18h", 0.1097, 0.8903, 0.7166], ["O", "18h", 0.1252, 0.8748, 0.1325]], "relaxed_in": "r²SCAN+U (U = 2.5 eV on Fe)", "starting_structure": "a measured one from the Crystallography Open Database"}, "values": {"has_imaginary_modes": false, "highest_frequency_cm-1": 3599, "optical_frequencies_at_gamma_cm-1": [38, 39, 89, 104, 120, 125, 125, 134, 134, 156, 157, 168, 169, 171, 206, 207, 214, 215, 228, 229, 230, 236, 255, 256, 294, 296, 335, 357, 357, 418, 432, 434, 435, 443, 445, 446, 460, 461, 483, 486, 493, 547, 548, 584, 585, 593, 609, 610, 610, 621, 651, 652, 696, 697, 785, 979, 999, 1002, 1017, 1020, 1026, 1034, 1037, 1083, 1084, 1106, 1108, 1142, 1148, 3516, 3517, 3531, 3532, 3570, 3578], "highest_longitudinal_frequency_at_gamma_cm-1": 3593, "frequencies_at_zone_boundary_cm-1": {"q = (1/2, 0, 1/2)": [33, 41, 65, 67, 70, 82, 101, 118, 134, 137, 143, 152, 156, 157, 161, 168, 192, 202, 203, 204, 219, 225, 235, 242, 245, 255, 277, 279, 293, 319, 361, 381, 403, 425, 426, 442, 449, 451, 455, 455, 462, 464, 482, 523, 559, 572, 582, 583, 589, 608, 610, 615, 627, 657, 660, 693, 719, 765, 978, 1000, 1001, 1019, 1028, 1038, 1042, 1048, 1089, 1093, 1097, 1116, 1152, 1159, 3517, 3521, 3532, 3541, 3575, 3579], "q = (0, 1/2, 1)": [36, 40, 67, 71, 80, 86, 93, 122, 140, 146, 147, 148, 153, 154, 155, 170, 190, 199, 202, 213, 215, 232, 233, 242, 245, 252, 268, 288, 298, 311, 361, 370, 402, 420, 427, 437, 440, 449, 452, 462, 463, 469, 482, 530, 558, 565, 575, 580, 589, 610, 612, 614, 641, 652, 669, 701, 713, 765, 978, 1000, 1000, 1019, 1029, 1038, 1045, 1055, 1069, 1075, 1112, 1116, 1149, 1171, 3516, 3521, 3531, 3542, 3575, 3581], "q = (0, 0, 3/2)": [40, 40, 67, 68, 73, 91, 101, 106, 106, 133, 133, 156, 158, 159, 159, 175, 176, 206, 207, 211, 213, 230, 230, 243, 245, 256, 256, 277, 307, 348, 348, 351, 417, 426, 431, 432, 442, 455, 455, 458, 459, 483, 486, 493, 551, 552, 573, 573, 587, 615, 616, 620, 654, 654, 674, 698, 698, 783, 981, 1002, 1002, 1015, 1016, 1026, 1041, 1042, 1086, 1088, 1108, 1108, 1137, 1212, 3516, 3517, 3531, 3532, 3575, 3599]}, "dispersion_cm-1": {"(ζ, 0, 0)": {"ζ = 0": [0, 0, 0, 38, 44, 89, 104, 120, 125, 126, 134, 134, 156, 158, 168, 169, 171, 206, 207, 214, 228, 229, 230, 236, 237, 255, 272, 294, 296, 335, 357, 357, 418, 432, 434, 437, 443, 445, 446, 460, 470, 484, 489, 546, 547, 551, 584, 585, 593, 609, 610, 611, 621, 651, 652, 697, 703, 785, 980, 999, 1002, 1019, 1023, 1033, 1037, 1049, 1084, 1106, 1108, 1123, 1142, 1148, 3517, 3521, 3531, 3546, 3570, 3580], "ζ = 3/4*": [35, 40, 67, 69, 87, 88, 104, 105, 112, 134, 143, 144, 154, 157, 160, 174, 186, 203, 205, 207, 221, 227, 235, 238, 244, 256, 263, 274, 303, 336, 355, 365, 410, 423, 431, 436, 447, 451, 453, 454, 462, 480, 484, 507, 556, 560, 577, 581, 588, 611, 612, 617, 641, 657, 666, 696, 708, 775, 979, 1000, 1002, 1019, 1023, 1030, 1042, 1048, 1080, 1087, 1101, 1119, 1141, 1190, 3517, 3520, 3531, 3536, 3575, 3589], "ζ = 3/2": [36, 40, 67, 71, 80, 86, 93, 122, 140, 146, 147, 148, 153, 154, 155, 170, 190, 199, 202, 213, 215, 232, 233, 242, 245, 252, 268, 288, 298, 311, 361, 370, 402, 420, 427, 437, 440, 449, 452, 462, 463, 469, 482, 530, 558, 565, 575, 580, 589, 610, 612, 614, 641, 652, 669, 701, 713, 765, 978, 1000, 1000, 1019, 1029, 1038, 1045, 1055, 1069, 1075, 1112, 1116, 1149, 1171, 3516, 3521, 3531, 3542, 3575, 3581]}, "(ζ, ζ, 0)": {"ζ = 0": [0, 0, 0, 38, 44, 89, 104, 120, 125, 126, 134, 134, 156, 159, 168, 169, 171, 206, 207, 213, 228, 229, 230, 237, 238, 255, 272, 294, 296, 335, 357, 357, 417, 432, 434, 437, 443, 445, 446, 460, 470, 486, 486, 547, 547, 551, 584, 585, 593, 609, 610, 611, 621, 651, 652, 697, 703, 785, 979, 999, 1002, 1020, 1021, 1034, 1037, 1050, 1083, 1106, 1108, 1123, 1142, 1148, 3516, 3520, 3531, 3547, 3570, 3580], "ζ = 1/3*": [35, 40, 73, 74, 76, 95, 103, 107, 135, 141, 146, 147, 150, 157, 161, 172, 196, 198, 206, 213, 222, 226, 230, 238, 245, 254, 273, 290, 300, 301, 354, 395, 397, 423, 425, 438, 443, 452, 453, 456, 464, 465, 475, 542, 547, 571, 577, 585, 585, 611, 612, 615, 631, 658, 661, 706, 712, 762, 979, 1000, 1001, 1023, 1029, 1033, 1050, 1052, 1074, 1083, 1104, 1124, 1147, 1164, 3518, 3520, 3533, 3538, 3576, 3579], "ζ = 1/2": [36, 40, 66, 71, 79, 86, 93, 122, 141, 146, 147, 148, 153, 154, 155, 171, 190, 199, 202, 214, 214, 232, 232, 242, 246, 252, 268, 288, 298, 310, 361, 370, 402, 420, 427, 439, 440, 446, 451, 462, 463, 466, 491, 529, 554, 564, 574, 582, 588, 610, 612, 614, 640, 652, 670, 701, 713, 765, 978, 1000, 1000, 1025, 1026, 1033, 1047, 1055, 1070, 1074, 1112, 1117, 1148, 1171, 3518, 3522, 3532, 3534, 3578, 3581]}, "(0, 0, ζ)": {"ζ = 0": [0, 0, 0, 38, 39, 97, 104, 120, 125, 125, 134, 134, 156, 157, 168, 169, 171, 206, 207, 213, 215, 228, 229, 230, 244, 255, 255, 294, 318, 357, 357, 364, 417, 432, 434, 435, 445, 445, 447, 460, 461, 483, 486, 493, 547, 548, 585, 585, 609, 610, 611, 617, 647, 651, 654, 696, 697, 785, 979, 1002, 1002, 1017, 1020, 1026, 1034, 1037, 1083, 1084, 1106, 1108, 1148, 1203, 3516, 3517, 3531, 3532, 3578, 3593], "ζ = 3/4*": [35, 35, 56, 56, 70, 85, 99, 114, 114, 133, 134, 139, 157, 158, 168, 173, 174, 206, 207, 210, 211, 233, 233, 235, 245, 253, 253, 285, 313, 353, 353, 357, 417, 429, 431, 432, 444, 450, 451, 460, 461, 483, 486, 493, 549, 551, 580, 580, 595, 608, 608, 618, 656, 657, 665, 696, 696, 785, 980, 1000, 1004, 1016, 1017, 1026, 1038, 1040, 1084, 1085, 1108, 1109, 1142, 1208, 3516, 3517, 3531, 3532, 3577, 3596], "ζ = 3/2": [40, 40, 67, 68, 73, 91, 101, 106, 106, 133, 133, 156, 158, 159, 159, 175, 176, 206, 207, 211, 213, 230, 230, 243, 245, 256, 256, 277, 307, 348, 348, 351, 417, 426, 431, 432, 442, 455, 455, 458, 459, 483, 486, 493, 551, 552, 573, 573, 587, 615, 616, 620, 654, 654, 674, 698, 698, 783, 981, 1002, 1002, 1015, 1016, 1026, 1041, 1042, 1086, 1088, 1108, 1108, 1137, 1212, 3516, 3517, 3531, 3532, 3575, 3599]}}, "density_of_states": {"bin_width_cm-1": 200, "percent_of_modes": [22, 19, 22, 12, 2, 16, 0, 0, 0, 0, 0, 0, 0, 0, 0, 0, 0, 8]}, "mean_frequency_cm-1": 722, "mean_frequency_by_element_cm-1": {"Ag": 55, "Fe": 246, "H": 1664, "S": 679, "O": 474}, "debye_temperature_of_the_mean_frequency_K": 1385, "widest_gap_cm-1": 2304, "branch_groups": [{"branches": 55, "range_cm-1": [0, 674], "kinetic_energy_percent": {"O": 64, "Fe": 16}}, {"branches": 2, "range_cm-1": [693, 720], "kinetic_energy_percent": {"H": 79, "O": 18}}, {"branches": 1, "range_cm-1": [762, 785], "kinetic_energy_percent": {"H": 93}}, {"branches": 1, "range_cm-1": [978, 981], "kinetic_energy_percent": {"H": 90}}, {"branches": 2, "range_cm-1": [999, 1004], "kinetic_energy_percent": {"O": 98}}, {"branches": 5, "range_cm-1": [1015, 1055], "kinetic_energy_percent": {"H": 85, "O": 11}}, {"branches": 4, "range_cm-1": [1069, 1126], "kinetic_energy_percent": {"O": 52, "S": 37, "H": 11}}, {"branches": 2, "range_cm-1": [1137, 1212], "kinetic_energy_percent": {"O": 54, "S": 44}}, {"branches": 4, "range_cm-1": [3516, 3547], "kinetic_energy_percent": {"H": 94}}, {"branches": 2, "range_cm-1": [3570, 3599], "kinetic_energy_percent": {"H": 94}}], "zero_point_energy_meV_per_atom": 134.3, "vibrational_free_energy_meV_per_atom": {"50 K": 134, "100 K": 132, "200 K": 124, "298 K": 111, "600 K": 40, "1000 K": -101}, "vibrational_entropy_J_per_K_mol_atoms": {"50 K": 1.6, "100 K": 4.6, "200 K": 10.7, "298 K": 15.9, "600 K": 28.3, "1000 K": 39.1}, "isochoric_heat_capacity_J_per_K_mol_atoms": {"50 K": 2.7, "100 K": 6.3, "200 K": 11.5, "298 K": 15.0, "600 K": 19.9, "1000 K": 22.0}, "isochoric_specific_heat_at_298_K_J_per_g_K": 0.684, "mean_on_site_force_constant_N_per_m": {"Ag": 28, "Fe": 264, "H": 263, "S": 1204, "O": 371}, "rms_displacement_along_one_axis_at_298_K_Å": {"Ag": 0.187, "Fe": 0.082, "H": 0.158, "S": 0.082, "O": 0.106}, "rms_displacement_along_one_axis_at_0_K_Å": {"Ag": 0.058, "Fe": 0.042, "H": 0.135, "S": 0.042, "O": 0.062}, "rms_displacement_by_axis_at_298_K_Å": {"Ag": {"c": 0.108, "perpendicular to c": 0.215}, "Fe": {"c": 0.091, "perpendicular to c": 0.077}, "H": {"c": 0.182, "perpendicular to c": 0.144}, "S": {"c": 0.069, "perpendicular to c": 0.087}, "O": {"c": 0.105, "perpendicular to c": 0.107}}}, "ground_state": {"method": "r²SCAN+U", "program": "dft", "energy_above_hull_meV_per_atom": 0, "magnetic_order": "antiferromagnetic"}, "notes_on_the_results": {"notes": ["The zone's boundary is listed only where a wave doubles the cell. The softest mode there has 96% of its kinetic energy on Ag, and moves the atoms mostly perpendicular to c. Ag moves furthest.", "The forces are those of its calculated antiferromagnetic order at 0 K.", "The remaining notes are on the crystal's structure and ground state.", "A non-collinear magnetic order, of which none was calculated, is likely to be lower.", "In its magnetic order, a distortion shifts atoms by up to 0.06 Å, which is averaged out in the structure that is given."]}, "run_times": {"this_property": ["r²SCAN+U single point, 355 runs (spin-polarised): from 53 s (52 atoms, 64 k-points) to 4.4 min (104 atoms, 32 k-points) on 16 vCPUs (AMD EPYC), summing to 15 h.", "PBEsol+U single point (52 atoms, 24 k-points, spin-polarised): 18 s on 16 vCPUs (AMD EPYC).", "PBEsol+U relaxation, 2 runs (52 atoms, spin-polarised): 51 s (24 k-points, 10 steps) and 51 s (90 k-points, 2 steps) on 16 vCPUs (AMD EPYC).", "PBEsol+U single point with band energies, 2 runs (52 atoms, 90 k-points, spin-polarised): 73 s (bands at 26 k-points) and 77 s (bands at 51 k-points) on 16 vCPUs (AMD EPYC).", "PBEsol+U DFPT permittivity and Born charges with their ground state (52 atoms, 36 k-points, further k-points of its own for the field's response, spin-polarised): 1.9 min on 16 vCPUs (AMD EPYC).", "phonopy, phonon spectrum and thermal properties from given force constants (26 atoms): 9 s on 4 vCPUs (AMD EPYC).", "phonopy, phonon density of states from given force constants (26 atoms): 4 s on 4 vCPUs (AMD EPYC).", "phonopy, phonon dispersion from given force constants (26 atoms): 2 s on 4 vCPUs (AMD EPYC).", "Together these used 239 vCPU-hours."]}}